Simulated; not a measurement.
{"formula": "ScB12C2", "space_group": "Imma", "property": "band gap", "method": {"name": "HSE06, without phonons or spin–orbit coupling", "program": "dft", "known_error": "In our tests HSE06 closed several narrow gaps, of up to 0.3 eV, and an optical one of 0.75 eV. A zero can also be false where the real crystal has a lower symmetry."}, "caution": "The crystal's structure or ground state is in some doubt; see the notes after the results.", "structure": {"cell": {"a": 5.579, "b": 9.894, "c": 7.922}, "sites": [["Sc", "4e", 0, 0.25, 0.1494], ["B", "8h", 0, 0.0966, 0.6787], ["B", "8h", 0, 0.1672, 0.4732], ["B", "16j", 0.1632, 0.0608, 0.3396], ["B", "16j", 0.2388, 0.0858, 0.948], ["C", "8h", 0, 0.1632, 0.869]], "relaxed_in": "r²SCAN", "starting_structure": "a guess, made by putting other elements into another crystal's structure, and relaxing or resizing it with learned potentials"}, "values": {"band_gap_eV": 0.0, "sizes_of_the_largest_moments_within_atomic_spheres_μB": {"Sc": 0.34}}, "ground_state": {"method": "r²SCAN", "program": "dft", "energy_above_hull_meV_per_atom": 5, "band_gap_eV": 0.0, "magnetic_order": "antiferromagnetic"}, "notes_on_the_results": {"notes": ["The remaining notes are on the crystal's structure and ground state.", "DFT often gives a metal weak moments that the real one lacks, so this one's may not be real.", "The ground state's Fermi level lies about 1.5 eV above a gap of about 0.8 eV, with 4 electrons between them for every 60 atoms."]}, "run_times": {"this_property": ["HSE06 single point with band energies (60 atoms, 54 k-points, bands at 7 k-points, spin-polarised): 95 s on 32 vCPUs (AMD EPYC)."]}}